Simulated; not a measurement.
{"material": "amorphous Si₇₅Al₂₅ oxide", "nominal_atomic_percent": {"Al": 8.7, "O": 65.22, "Si": 26.09}, "how_its_cells_were_made": "The learned potential PET-MAD-S 1.6 cooled 6 melts of about 100 atoms (starting temperature 4000 to 4500 K) at 89 to 99 K/ps, with its pressure corrected to DFT's, to 45% of their starting temperature, and then to 300 K in a few ps. VASP, in r²SCAN+rVV10 without spin, then relaxed each glass's atoms and volume at 0 K. Springs kept the hot anions from pairing. So fast a quench leaves more disorder than a real glass has, and the composition may really crystallise or unmix.", "cell": "Number 1 of 6. One cell's values scatter about the glass's.", "atoms_in_the_cell": {"Al": 8, "O": 64, "Si": 26}, "structure": {"method": "A learned potential's quench, last relaxed in r²SCAN+rVV10 by our DFT code.", "cubic_cell_side_angstrom": 11.342, "positions_angstrom": {"Al": [[3.38, 3.73, 0.06], [10.99, 8.14, 0.4], [2.17, 8.72, 1.12], [4.38, 2.48, 4.2], [11.26, 4.08, 4.41], [8.71, 7.46, 3.67], [6.91, 6.13, 9.66], [3.36, 0.47, 6.42]], "O": [[7.74, 10.57, 4.67], [9.88, 11.27, 8.85], [6.39, 9.41, 6.71], [4.9, 3.4, 0.73], [10.07, 6.85, 1.04], [5.73, 2.68, 3.18], [8.25, 2.07, 8.72], [4.5, 7.69, 7.48], [3.4, 7.74, 1.77], [5.31, 9.59, 4.36], [5.35, 9.61, 9.11], [0.49, 8.75, 1.95], [7.66, 7.46, 8.84], [2.53, 0.54, 9.45], [9.42, 0.52, 3.07], [3.95, 10.34, 7.06], [10.25, 9.35, 10.79], [6.07, 3.12, 7.68], [1.0, 4.69, 3.28], [7.74, 6.13, 0.02], [7.22, 4.08, 1.55], [2.71, 6.73, 9.09], [1.32, 7.54, 11.26], [1.78, 0.25, 5.74], [0.15, 2.63, 10.3], [0.69, 0.48, 3.28], [10.59, 2.57, 4.12], [7.91, 6.36, 2.64], [7.55, 4.6, 9.24], [8.53, 3.93, 6.91], [9.42, 9.23, 3.06], [0.53, 0.31, 11.24], [2.81, 2.76, 3.56], [9.99, 8.77, 8.21], [6.66, 1.48, 1.08], [2.47, 10.01, 0.05], [7.45, 11.13, 9.73], [5.1, 0.92, 9.54], [10.88, 4.72, 5.89], [5.55, 6.24, 1.4], [5.63, 10.55, 0.14], [9.91, 4.5, 11.07], [10.88, 2.08, 1.55], [3.39, 3.04, 9.83], [0.46, 9.55, 4.47], [4.34, 0.75, 4.89], [5.22, 6.26, 9.61], [3.72, 1.98, 7.53], [0.84, 9.99, 9.21], [10.63, 4.27, 8.46], [3.46, 5.18, 2.65], [9.34, 1.23, 10.99], [1.01, 5.1, 10.24], [9.51, 6.38, 7.27], [2.08, 3.49, 1.14], [10.45, 7.25, 3.92], [7.5, 8.01, 4.76], [7.39, 10.47, 2.07], [2.82, 10.31, 3.66], [4.91, 0.02, 2.46], [4.51, 3.49, 5.57], [3.24, 5.66, 0.11], [4.07, 4.94, 7.66], [9.92, 6.75, 9.85]], "Si": [[10.75, 1.44, 3.02], [9.21, 7.39, 8.49], [6.17, 11.32, 1.44], [5.01, 9.25, 7.57], [8.71, 0.78, 9.56], [4.61, 3.51, 7.12], [1.43, 10.88, 4.35], [6.74, 9.35, 5.15], [11.08, 4.14, 9.98], [6.09, 2.9, 1.65], [11.0, 8.66, 3.41], [9.88, 4.81, 7.12], [9.41, 6.02, 11.2], [5.88, 10.89, 9.93], [8.48, 10.61, 3.24], [4.37, 10.78, 3.84], [10.55, 9.85, 9.27], [3.95, 6.25, 1.56], [7.59, 3.43, 8.15], [7.05, 5.68, 1.52], [1.63, 10.87, 10.33], [2.03, 6.3, 10.46], [2.3, 3.98, 2.66], [10.88, 1.57, 0.03], [4.17, 6.4, 8.42], [3.69, 1.62, 9.21]]}}, "density": {"method": "The volume that VASP's r²SCAN+rVV10 gave after the learned potential's quench.", "known_error": "It was 4% from the measured density (root mean square) in 45 oxide glasses and dense films.", "g_per_cm3": 2.24}, "thermal_conductivity": {"method": "Calculated by the harmonic theory of Allen and Feldman, in r²SCAN+rVV10 without spin, by our plane-wave PAW DFT code. That relaxed the cell's atoms again at its volume, to 0.003 eV/Å, and found its force constants by perturbation theory, at 500 eV and Γ. They were interpolated to 4×4×4 wavevectors, with the long-ranged forces of the Born charges. A mode's diffusivity sums its couplings to the others by the heat flux, and we gave that sum's delta function a Gaussian's standard deviation of 1.5 meV, which is four spacings of the lower half of the modes. The modes have Bose–Einstein statistics, and the structure is frozen at every temperature. Anharmonicity, the long free paths of sound waves, any electrons' heat and a film's interfaces are left out.", "known_error": "It usually reads low, and it failed its check on films. For about 55 bulk oxide glasses at room temperature, it gave a median 0.8 of the measured value, and 0.65 to 1.1 for eight in ten. About a quarter of those were measured as diffusivities, which we multiplied by our own heat capacities. For 19 oxide and nitride films the median was 0.8 too, but that range was 0.5 to 1.6, and it predicted the changes between one laboratory's films no better than assuming none. In–Zn and In–Ga–Zn oxides read 0.45 to 0.75, and no oxide of Hf or Zr could be checked. Other temperatures are nearly unchecked, and the cold values can be much lower still, as Si₃N₄'s was at 100 K.", "at_300_k_w_per_m_k": 0.828, "along_x_y_and_z_at_300_k_w_per_m_k": [0.958, 0.788, 0.739], "by_temperature_w_per_m_k": {"100 K": 0.393, "150 K": 0.557, "200 K": 0.674, "250 K": 0.761, "300 K": 0.828, "400 K": 0.922, "500 K": 0.981, "600 K": 1.02}}, "dielectric_response": {"method": "Perturbation theory in r²SCAN+rVV10 by our DFT code, on a shifted 2×2×2 mesh, with the ions' part from the harmonic modes at Γ. One soft mode can dominate that part in a cell.", "known_error": "These weren't themselves checked against measurements. In 356 oxide cells both constants were a median 2% above those of a method in VASP, whose static constant erred by about 25% against measured oxides. That one was 1.6 to 1.8 times too high for five of nine films with much La or Zr, and only 0.4 to 0.6 of the four highest measured constants, those of Nb₂O₅, SrTa₂O₆, LaLuO₃ and a bismuth borate.", "electronic_dielectric_constant": 2.18, "static_dielectric_constant": 4.18, "mean_born_charges_e": {"Al": 2.61, "O": -1.61, "Si": 3.16}}, "run_times": ["r²SCAN+rVV10 relaxation, perturbation theory with a field and Allen–Feldman sums in our DFT code (98 atoms): 442 s on 16 vCPUs (AMD EPYC)."]}